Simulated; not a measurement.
{"material": "amorphous SiO₂/largely crystalline HfO₂ with an oxide layer of 50% Nb and 50% Sn", "family": "dipole layers between amorphous silica and largely crystalline hafnia", "design": {"dopant": "Sn", "codopant": "Nb", "share": 50}, "added_cations_1e14_per_cm2": {"Nb": 3.63, "Sn": 3.63}, "method": "Learned potentials made this structure. NEP89 quenched the two films, and PET-MAD relaxed them, and then, with every mass set to 25 u, melted the middle of the stack at 5000 K, held it at 3200 K for 4.5 ps, cooled it to 1400 K in 9 ps and then to 100 K, and relaxed it. r²SCAN at 500 eV (PAW, Γ point, dipole correction) then relaxed it for up to 12 steps, towards 0.12 eV/Å. Atoms tagged 0 stayed where the potentials put them, and those tagged 2 moved as one body. The undoped stacks' and crystalline oxides' values were calculated beforehand in the DFT code, with the same PAW files. A threshold shift is the vacuum step of a blank, which is the same stack with a layer of HfO₂, less this stack's.", "check_against_measurements": "This method missed its check: for six elements, differences between mean shifts were 0.32 V off, where 0.25 was allowed and predicting no change gives 0.44. That supports a large change's direction, and not its size. The other quantities are unchecked. No measured shift was compared for Nb. No measured shift was compared for Sn.", "limits": "There is no silicon channel, gate metal or fixed charge, and the layer was put at the interface by hand. The potentials have no explicit long-range electrostatics. PET-MAD's energies favour large dipoles more than r²SCAN's do, so it probably exaggerates differences between layers. The slab's free faces can set its gap. The melt's height is fixed by an assumed volume for each oxide, which the added thickness mostly repeats.", "note": "This is one small glass. Its step scatters from glass to glass by 0.6 to 1.2 V, depending on the layer, so only the mean of many is a prediction. A state's shares are as the DFT code divides it among the atoms, and another division would give other shares.", "zero_of_the_shifts": "The blank only adds HfO₂ to HfO₂, which should shift nothing, yet its vacuum step lies 0.26 ± 0.05 V from that of the stack with no layer, for an unknown cause. So the zero of these shifts is unsure by about that much, and those from the blank were mostly more negative than the measured ones. This layer's mean shift is negative from the blank and positive from the stack with no layer, so the calculation doesn't show which way it moves a threshold.", "threshold_shift_of_all_cells_V": {"mean": -0.095, "standard_error": 0.073, "cells": 119, "mean_from_the_stack_with_no_layer": 0.182}, "r2SCAN": {"vacuum_step_hafnia_less_silica_eV": -0.262, "slab_gap_eV": 2.016, "highest_filled_state_shares": {"O": 0.95, "Si": 0.0, "Hf": 0.05, "Sn": 0.0, "Nb": 0.0}, "lowest_empty_state_shares": {"O": 0.43, "Si": 0.02, "Hf": 0.01, "Sn": 0.24, "Nb": 0.29}, "threshold_shift_V": -1.356, "largest_force_left_eV_per_angstrom": 0.093, "dopants": {"Nb": {"effective_coordination_number": 4.53, "oxygen_bond_angstrom": 1.928, "share_of_its_oxygens_on_Si": 0.21, "share_of_its_oxygens_on_Hf": 0.58}, "Sn": {"effective_coordination_number": 5.15, "oxygen_bond_angstrom": 2.037, "share_of_its_oxygens_on_Si": 0.32, "share_of_its_oxygens_on_Hf": 0.53}}, "Si_O_Si_bridges": 42, "oxygens_on_one_Si": 12, "O_O_bonds": 0}, "structure_from_the_learned_potentials": {"cell_angstrom": [10.5, 10.5, 29.0], "elements": "O O O O Si O Si O O O O O Si O O Si Si Si O Si Si O O O Si O Si O O Si O O O Si O O O O O Si Si O O Si O O O O O Si Si O O O O O O Si Si O Si O O O Si Si O O Si O O Si O O Hf Hf O O O O O O O O O Hf Hf O Hf O Hf Hf Hf Hf O O Hf O Hf O O O O O O O O Hf Hf O Hf Hf Hf O O O Hf O O O O O O Hf O Hf O O O O O O Hf Hf O O O Hf O O O O Hf Hf O O O O O O Sn O O O Nb Sn O O O O O O O O Sn Nb Nb Sn O Nb", "tags": "10110000110111101011100100001110110111110001000101110100000011100101001011211212112221121211122221221211121222221122222121121111121221211112221211111111111111111111111111", "positions_angstrom": [[1.931, 6.432, 10.004], [8.443, 6.073, 7.562], [10.36, 7.865, 15.851], [4.984, 10.465, 11.267], [9.724, 2.888, 8.044], [2.887, 0.908, 7.748], [4.263, 3.494, 6.716], [10.034, 6.24, 5.552], [0.771, 9.403, 9.812], [2.829, 1.77, 12.988], [4.219, 4.968, 6.049], [9.688, 6.522, 9.953], [3.674, 1.748, 8.877], [3.892, 8.239, 10.041], [0.4, 5.28, 11.91], [7.697, 0.242, 5.574], [2.403, 2.574, 11.604], [8.454, 5.959, 5.929], [8.507, 3.257, 12.103], [4.479, 4.873, 11.866], [4.837, 7.282, 13.773], [3.634, 6.554, 7.911], [2.22, 6.694, 5.747], [5.739, 3.875, 12.196], [1.938, 1.7, 6.662], [7.77, 4.581, 5.339], [6.352, 8.117, 5.833], [4.83, 7.526, 5.689], [0.597, 10.329, 15.295], [6.012, 0.592, 10.186], [6.888, 1.859, 10.759], [3.028, 2.708, 5.96], [8.915, 8.778, 8.667], [8.908, 5.453, 9.008], [8.655, 2.882, 6.856], [9.062, 2.191, 9.41], [4.556, 8.378, 12.634], [7.377, 4.381, 14.892], [2.921, 1.789, 10.295], [8.078, 2.976, 10.477], [7.491, 9.409, 8.216], [9.236, 10.458, 5.13], [0.541, 7.594, 7.647], [0.95, 9.324, 11.414], [6.641, 9.567, 5.101], [3.904, 3.24, 8.308], [10.012, 4.357, 8.678], [6.9, 9.88, 9.636], [6.643, 8.289, 7.416], [3.487, 6.708, 9.56], [0.746, 9.072, 16.464], [2.481, 9.704, 11.744], [7.672, 0.173, 7.208], [3.127, 3.996, 11.767], [0.144, 10.117, 7.415], [0.609, 8.67, 5.246], [5.844, 3.1, 6.545], [0.024, 8.908, 8.495], [0.727, 7.261, 6.047], [7.322, 1.73, 5.021], [0.549, 6.461, 10.894], [4.367, 5.86, 13.145], [4.482, 5.718, 10.445], [1.306, 0.767, 5.49], [0.179, 10.134, 5.784], [3.984, 9.176, 11.384], [0.671, 2.4, 7.463], [7.8, 4.484, 9.829], [3.73, 6.478, 6.313], [7.495, 7.1, 5.287], [5.138, 1.105, 8.952], [7.357, 3.101, 5.928], [1.864, 5.558, 16.33], [8.726, 1.87, 16.997], [7.387, 7.077, 23.551], [2.27, 3.412, 19.799], [3.854, 3.564, 18.525], [8.535, 1.828, 23.978], [7.868, 6.706, 16.489], [8.861, 3.579, 22.166], [3.244, 0.04, 15.093], [9.765, 1.034, 19.647], [3.285, 5.324, 23.976], [0.887, 3.575, 21.973], [0.848, 8.827, 23.931], [10.459, 5.879, 16.259], [6.989, 0.949, 16.69], [8.536, 8.826, 23.979], [5.994, 3.77, 19.701], [6.136, 3.58, 21.966], [5.205, 7.103, 19.378], [4.127, 9.597, 16.638], [8.682, 6.084, 19.039], [7.387, 3.578, 23.552], [3.291, 8.831, 23.975], [6.094, 8.829, 23.92], [4.727, 8.83, 22.445], [0.328, 9.754, 17.929], [9.978, 8.828, 22.456], [3.29, 1.828, 23.975], [4.991, 1.044, 17.339], [3.606, 3.578, 22.158], [5.092, 7.903, 17.44], [5.775, 2.227, 15.155], [2.129, 8.742, 20.224], [3.611, 7.078, 22.166], [8.079, 1.362, 13.98], [4.726, 1.83, 22.445], [7.39, 0.076, 23.552], [0.846, 1.829, 23.933], [9.978, 1.829, 22.458], [2.14, 3.576, 23.555], [8.757, 9.707, 18.867], [2.27, 8.562, 16.676], [8.859, 7.081, 22.16], [6.09, 5.329, 23.923], [2.14, 7.078, 23.556], [6.137, 7.076, 21.964], [0.889, 7.081, 21.972], [5.021, 8.873, 20.278], [3.61, 0.08, 22.158], [10.006, 5.625, 20.399], [6.432, 3.246, 17.575], [2.145, 0.077, 23.557], [0.265, 2.011, 14.143], [7.466, 8.418, 15.482], [4.955, 5.32, 20.382], [4.963, 5.082, 16.331], [6.961, 0.312, 18.764], [0.842, 5.332, 23.924], [3.392, 10.174, 18.446], [8.532, 5.33, 23.975], [4.724, 5.327, 22.447], [1.289, 6.826, 19.901], [6.094, 1.831, 23.919], [2.195, 5.233, 20.449], [6.579, 5.665, 18.563], [9.371, 2.767, 18.603], [2.093, 1.38, 20.098], [8.863, 0.078, 22.166], [0.889, 0.077, 21.976], [6.138, 0.077, 21.966], [5.037, 0.224, 19.467], [9.974, 5.331, 22.451], [0.812, 2.678, 11.613], [10.498, 6.712, 18.243], [3.936, 7.644, 15.074], [8.306, 9.732, 16.866], [10.127, 8.988, 20.293], [8.929, 4.695, 17.391], [3.463, 6.592, 16.731], [6.041, 9.823, 15.71], [10.475, 10.346, 12.269], [2.751, 2.696, 15.788], [9.629, 0.277, 13.901], [6.84, 2.968, 13.58], [7.868, 7.932, 19.213], [0.728, 3.414, 18.624], [4.994, 2.014, 20.304], [3.266, 6.76, 18.735], [6.381, 7.321, 14.212], [8.005, 3.812, 19.689], [0.57, 7.818, 11.81], [10.133, 4.812, 14.614], [4.52, 3.007, 16.715], [1.225, 10.248, 19.805], [2.124, 1.396, 14.665], [10.352, 3.77, 12.99], [8.71, 9.219, 14.132], [6.993, 5.023, 16.572]]}, "structure_after_r2SCAN": {"cell_angstrom": [10.5, 10.5, 29.0], "elements": "O O O O Si O Si O O O O O Si O O Si Si Si O Si Si O O O Si O Si O O Si O O O Si O O O O O Si Si O O Si O O O O O Si Si O O O O O O Si Si O Si O O O Si Si O O Si O O Si O O Hf Hf O O O O O O O O O Hf Hf O Hf O Hf Hf Hf Hf O O Hf O Hf O O O O O O O O Hf Hf O Hf Hf Hf O O O Hf O O O O O O Hf O Hf O O O O O O Hf Hf O O O Hf O O O O Hf Hf O O O O O O Sn O O O Nb Sn O O O O O O O O Sn Nb Nb Sn O Nb", "tags": "10110000110111101011100100001110110111110001000101110100000011100101001011211212112221121211122221221211121222221122222121121111121221211112221211111111111111111111111111", "positions_angstrom": [[1.904, 6.424, 9.966], [8.443, 6.073, 7.562], [10.255, 7.704, 15.537], [4.93, 10.445, 11.228], [9.724, 2.888, 8.044], [2.887, 0.908, 7.748], [4.263, 3.494, 6.716], [10.034, 6.24, 5.552], [0.835, 9.341, 9.788], [2.757, 1.766, 12.868], [4.219, 4.968, 6.049], [9.64, 6.485, 9.967], [3.7, 1.733, 8.849], [3.856, 8.241, 9.972], [0.446, 5.18, 11.841], [7.697, 0.242, 5.574], [2.344, 2.516, 11.474], [8.454, 5.959, 5.929], [8.456, 3.189, 11.974], [4.425, 4.775, 11.684], [4.878, 7.101, 13.581], [3.634, 6.554, 7.911], [2.22, 6.694, 5.747], [5.669, 3.76, 11.953], [1.938, 1.7, 6.662], [7.77, 4.581, 5.339], [6.352, 8.117, 5.833], [4.83, 7.526, 5.689], [0.53, 10.17, 15.072], [5.974, 0.537, 10.156], [6.864, 1.788, 10.728], [3.028, 2.708, 5.96], [8.918, 8.793, 8.683], [8.881, 5.431, 8.998], [8.655, 2.882, 6.856], [9.03, 2.149, 9.354], [4.74, 8.246, 12.459], [7.258, 4.168, 14.609], [2.931, 1.672, 10.241], [8.022, 2.929, 10.383], [7.491, 9.409, 8.216], [9.236, 10.458, 5.13], [0.541, 7.594, 7.647], [0.971, 9.235, 11.392], [6.641, 9.567, 5.101], [3.904, 3.24, 8.308], [10.012, 4.357, 8.678], [6.868, 9.825, 9.634], [6.643, 8.289, 7.416], [3.454, 6.708, 9.527], [0.687, 8.865, 16.172], [2.498, 9.558, 11.804], [7.672, 0.173, 7.208], [3.053, 3.948, 11.536], [0.144, 10.117, 7.415], [0.609, 8.67, 5.246], [5.844, 3.1, 6.545], [0.024, 8.908, 8.495], [0.727, 7.261, 6.047], [7.322, 1.73, 5.021], [0.531, 6.4, 10.869], [4.296, 5.72, 12.981], [4.473, 5.698, 10.327], [1.306, 0.767, 5.49], [0.179, 10.134, 5.784], [3.998, 9.107, 11.35], [0.671, 2.4, 7.463], [7.746, 4.434, 9.736], [3.73, 6.478, 6.313], [7.495, 7.1, 5.287], [5.163, 1.086, 8.894], [7.357, 3.101, 5.928], [1.768, 5.402, 15.93], [8.701, 1.626, 16.686], [7.296, 6.764, 23.166], [2.231, 3.128, 19.486], [3.839, 3.299, 18.216], [8.444, 1.514, 23.594], [7.947, 6.475, 16.234], [8.77, 3.266, 21.781], [3.187, -0.15, 14.776], [9.684, 0.819, 19.354], [3.194, 5.011, 23.591], [0.796, 3.262, 21.588], [0.757, 8.514, 23.546], [10.352, 5.71, 15.985], [6.951, 0.727, 16.359], [8.445, 8.512, 23.594], [5.912, 3.472, 19.359], [6.045, 3.266, 21.581], [5.125, 6.821, 19.059], [4.09, 9.355, 16.286], [8.612, 5.884, 18.713], [7.296, 3.264, 23.167], [3.2, 8.518, 23.59], [6.004, 8.516, 23.535], [4.636, 8.516, 22.061], [0.288, 9.528, 17.636], [9.888, 8.515, 22.072], [3.199, 1.515, 23.59], [4.949, 0.787, 17.001], [3.515, 3.264, 21.773], [5.024, 7.662, 17.155], [5.618, 1.987, 14.806], [2.109, 8.45, 19.916], [3.52, 6.765, 21.781], [7.969, 1.193, 13.804], [4.635, 1.516, 22.06], [7.299, -0.237, 23.167], [0.755, 1.516, 23.549], [9.887, 1.515, 22.073], [2.049, 3.263, 23.171], [8.725, 9.505, 18.568], [2.201, 8.34, 16.333], [8.768, 6.768, 21.776], [5.999, 5.015, 23.538], [2.049, 6.764, 23.171], [6.046, 6.763, 21.579], [0.798, 6.767, 21.587], [4.935, 8.584, 19.922], [3.519, -0.233, 21.774], [9.94, 5.312, 20.009], [6.392, 3.008, 17.189], [2.054, -0.236, 23.172], [0.176, 1.89, 13.951], [7.548, 8.199, 15.21], [4.871, 5.019, 20.007], [4.868, 4.86, 16.033], [6.909, 0.061, 18.411], [0.751, 5.019, 23.539], [3.319, 9.926, 18.103], [8.442, 5.017, 23.59], [4.633, 5.014, 22.063], [1.244, 6.54, 19.561], [6.003, 1.517, 23.534], [2.124, 4.945, 20.121], [6.529, 5.432, 18.229], [9.331, 2.555, 18.282], [2.058, 1.099, 19.781], [8.772, -0.236, 21.781], [0.798, -0.237, 21.591], [6.047, -0.236, 21.581], [4.995, -0.068, 19.122], [9.883, 5.018, 22.066], [0.754, 2.595, 11.395], [10.432, 6.514, 17.921], [3.928, 7.512, 14.821], [8.324, 9.54, 16.541], [10.088, 8.701, 19.928], [8.864, 4.452, 17.095], [3.383, 6.369, 16.406], [6.062, 9.556, 15.4], [10.482, 10.305, 12.138], [2.635, 2.458, 15.652], [9.547, 0.148, 13.741], [6.727, 2.768, 13.318], [7.802, 7.733, 18.878], [0.71, 3.145, 18.283], [4.919, 1.71, 19.935], [3.169, 6.49, 18.394], [6.401, 6.999, 14.067], [7.906, 3.52, 19.338], [0.543, 7.747, 11.794], [9.935, 4.654, 14.385], [4.472, 2.77, 16.402], [1.223, 9.957, 19.487], [2.025, 1.208, 14.485], [10.295, 3.626, 12.81], [8.672, 9.05, 13.777], [6.919, 4.85, 16.278]]}, "run_times": ["melt and quench of 2 cells with the learned potential PET-MAD, 64 runs (170 atoms): 2,131 to 8,545 s each on 4 vCPUs (AMD EPYC, Intel Xeon).", "r²SCAN relaxation, 128 runs (170 atoms): 104 to 881 s each on 16 vCPUs (AMD EPYC, Intel Xeon).", "HSE06 single point, 3 runs (170 atoms): 659 to 1,040 s each on 16 vCPUs (AMD EPYC, Intel Xeon)."]}